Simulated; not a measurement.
{"material": "amorphous In₆₂Zn₂₄Al₉Ga₅ oxide", "family": "amorphous oxide semiconductors", "design": {"base": "In", "second": "Ga", "second_percent": 5, "third": "Zn", "third_percent": 24, "fourth": "Al", "fourth_percent": 9}, "nominal_atomic_percent": {"Al": 3.78, "Ga": 2.1, "In": 26.05, "O": 57.98, "Zn": 10.08}, "method": "One cell of this glass, which learned potentials quenched from the melt and DFT then relaxed. One cell's values scatter about the glass's. Springs kept the hot anions from pairing. So fast a quench leaves more disorder than a real glass has, and the composition may really crystallise or unmix. VASP then calculated the cells in r²SCAN+rVV10 at one k-point, without spin. A cell counts as relaxed if no force is over 0.15 eV/Å. A learned potential proposes how the ions follow a strain or a field, and directions in which it slides are pinned. That can leave one cell's modulus a fifth too high. The moduli are Voigt's averages, an upper bound. Neighbours are counted within 1.32 times the cation's usual distance to its three nearest anions, and their means are over the cations. The mean bond length averages each kind of bond's median. The formation energy is from the elements' crystals and molecules, whose runs had their own cutoff and k-meshes, with no correction. The electrons' responses are plain r²SCAN's. ε∞ is from our DFT code, by perturbation theory on a 3×3×3 mesh, with the cells as VASP had relaxed them. The ions' part of κ is VASP's, with Born charges from a finite field at one k-point. The spectrum is VASP's, of independent electrons on a 3×3×3 mesh, with the empty bands raised by HSE06's shift. Tauc's line is fitted where α is 30,000 to 200,000 per cm, and no gap is given where it ends well below the cells' lowest transitions. The index is at 633 nm, from our DFT code's ε∞, with that spectrum's dispersion.", "check_against_measurements": {"summary": "Against measurements on dense films and bulk glasses of oxides and oxynitrides, this method's mean error, and its root-mean-square error in a change, were: density 1% low and 5% (45 cases); Young's modulus 18% low and 21% (29 cases); index 1% high and 3% (34 cases); dielectric constant κ 3% low and 37% (76 cases); Tauc gap 13% low and 23% (31 cases, and 1 with no value). Over amorphous materials of all sorts, they were 1% high and 2% for 50 bond lengths, and 1% high and 13% for 53 coordination numbers. No formation energy or thermal conductivity was compared. Those cases had ε∞ from VASP's finite field at one k-point, so the index and κ with our DFT code's ε∞ haven't been compared with measurements.", "properties": {"density": {"bar": "met", "least_change_taken_as_resolved": "12%"}, "Young's modulus": {"bar": "missed, with an error in a change of 21% (23% among films), against a bar of 11% and 64% for predicting no change", "least_change_taken_as_resolved": "26%"}, "refractive index": {"bar": "missed, with an error in a change of 4.1% among films, against a bar of 3.5% and 19% for predicting no change", "least_change_taken_as_resolved": "7%"}, "dielectric constant κ": {"bar": "missed, with an error in a change of 37% (45% among films), against a bar of 15% and 90% for predicting no change", "least_change_taken_as_resolved": "57%"}, "mean bond length": {"bar": "missed, with an error in a change of 2.7% among films, against a bar of 2% and 22% for predicting no change", "least_change_taken_as_resolved": "4%"}, "mean coordination number": {"bar": "missed, with an error in a change of 13% (15% among films), against a bar of 10% and 69% for predicting no change", "least_change_taken_as_resolved": "17%"}}}, "atoms_in_the_cell": {"Al": 4, "Ga": 2, "In": 26, "O": 58, "Zn": 10}, "density_g_per_cm3": 6.408, "youngs_modulus_gpa": 120.208, "mean_coordination": 5.19, "mean_bond_length_angstrom": 2.092, "formation_energy_ev_per_atom": -1.893, "static_dielectric_constant": 15.177, "refractive_index": 2.162, "bulk_modulus_gpa": 122.124, "shear_modulus_gpa": 44.99, "electronic_dielectric_constant": 4.387, "hse06_gap_between_levels_at_gamma_ev": 2.136, "failures": [], "structure_from_the_learned_potential": {"cubic_cell_side_angstrom": 10.787, "positions_angstrom": {"Al": [[10.262, 5.349, 8.69], [9.888, 7.145, 5.873], [6.002, 2.476, 7.052], [2.438, 5.858, 10.063]], "Ga": [[1.697, 7.748, 8.144], [0.121, 4.811, 0.939]], "In": [[9.598, 3.2, 3.784], [9.402, 8.49, 8.509], [9.008, 0.994, 6.744], [5.171, 7.979, 9.193], [1.767, 10.597, 9.769], [7.173, 9.31, 1.446], [3.924, 7.424, 5.277], [3.682, 2.651, 9.58], [7.778, 3.181, 9.806], [7.311, 0.103, 9.357], [9.552, 10.12, 4.0], [1.412, 5.196, 5.451], [8.049, 6.533, 0.201], [3.823, 2.35, 4.63], [7.066, 5.894, 7.651], [6.963, 8.619, 5.236], [7.018, 1.094, 4.11], [1.441, 2.294, 6.79], [4.384, 10.699, 7.092], [1.427, 9.881, 6.054], [1.769, 1.882, 1.954], [3.437, 8.64, 0.984], [10.473, 8.419, 0.712], [4.885, 1.164, 1.239], [3.344, 4.692, 2.487], [6.609, 4.056, 2.234]], "O": [[6.338, 2.065, 2.447], [3.393, 2.694, 0.875], [1.117, 6.139, 8.965], [0.038, 6.489, 4.417], [5.465, 8.325, 0.461], [5.009, 4.007, 3.841], [10.682, 0.301, 5.464], [6.549, 0.236, 0.436], [1.967, 5.321, 0.884], [2.295, 3.171, 3.478], [6.432, 9.92, 3.334], [7.905, 4.482, 0.665], [8.522, 4.465, 8.284], [8.991, 8.125, 4.517], [8.966, 10.4, 8.246], [5.14, 6.835, 7.354], [9.373, 6.661, 9.392], [7.946, 10.501, 5.437], [5.948, 4.239, 6.775], [4.602, 1.833, 7.95], [8.263, 2.6, 5.477], [9.036, 1.281, 3.13], [10.333, 5.606, 6.856], [8.227, 7.442, 6.816], [5.932, 6.814, 4.624], [4.139, 8.153, 2.887], [5.722, 3.051, 10.319], [4.923, 9.328, 5.582], [2.534, 6.67, 6.747], [10.607, 4.148, 10.011], [3.156, 7.489, 9.857], [6.443, 6.259, 9.625], [9.397, 9.745, 1.965], [8.069, 4.773, 3.703], [0.15, 8.255, 6.912], [2.345, 8.824, 4.629], [0.624, 0.87, 0.56], [5.8, 9.771, 8.353], [5.544, 1.542, 5.588], [7.503, 7.257, 2.104], [5.072, 5.413, 1.517], [10.755, 3.343, 2.023], [2.749, 6.033, 4.002], [8.418, 8.736, 10.525], [10.363, 2.322, 7.712], [2.733, 0.864, 5.952], [10.015, 6.394, 1.398], [2.865, 3.815, 6.341], [2.534, 9.541, 7.875], [3.618, 4.766, 9.307], [3.654, 0.783, 3.005], [3.461, 10.588, 0.155], [0.209, 3.449, 5.324], [1.862, 1.757, 8.928], [0.554, 8.896, 9.605], [8.92, 1.549, 10.344], [1.482, 8.408, 1.713], [7.321, 1.835, 8.033]], "Zn": [[5.298, 4.943, 10.438], [9.033, 6.524, 3.205], [9.463, 0.899, 1.264], [3.926, 5.209, 7.346], [9.411, 3.786, 6.617], [5.639, 7.051, 2.552], [4.269, 9.897, 3.751], [10.714, 2.201, 9.699], [6.333, 4.911, 4.932], [1.517, 7.517, 3.409]]}}, "structure_relaxed_by_dft": {"cubic_cell_side_angstrom": 10.765, "positions_angstrom": {"Al": [[10.234, 5.328, 8.672], [9.872, 7.132, 5.85], [5.985, 2.462, 7.05], [2.433, 5.848, 10.04]], "Ga": [[1.703, 7.728, 8.132], [0.118, 4.8, 0.936]], "In": [[9.584, 3.201, 3.77], [9.392, 8.474, 8.467], [8.987, 1.008, 6.731], [5.16, 7.968, 9.173], [1.766, 10.572, 9.745], [7.15, 9.287, 1.447], [3.908, 7.412, 5.244], [3.656, 2.645, 9.565], [7.757, 3.163, 9.787], [7.348, 0.073, 9.359], [9.543, 10.098, 4.001], [1.417, 5.174, 5.428], [8.036, 6.517, 0.201], [3.802, 2.348, 4.648], [7.047, 5.89, 7.636], [6.944, 8.598, 5.212], [7.006, 1.098, 4.109], [1.411, 2.281, 6.77], [4.384, 10.673, 7.086], [1.432, 9.867, 6.045], [1.774, 1.838, 1.978], [3.43, 8.642, 0.986], [10.445, 8.422, 0.697], [4.892, 1.198, 1.222], [3.331, 4.653, 2.47], [6.605, 4.057, 2.231]], "O": [[6.363, 2.064, 2.432], [3.36, 2.708, 0.885], [1.111, 6.105, 8.938], [0.037, 6.462, 4.397], [5.443, 8.288, 0.469], [4.994, 3.974, 3.832], [10.673, 0.324, 5.459], [6.52, 0.221, 0.434], [1.967, 5.321, 0.885], [2.266, 3.155, 3.491], [6.425, 9.898, 3.333], [7.908, 4.463, 0.665], [8.492, 4.463, 8.275], [8.979, 8.111, 4.503], [9.019, 10.402, 8.233], [5.134, 6.831, 7.334], [9.356, 6.655, 9.371], [7.935, 10.476, 5.437], [5.929, 4.225, 6.777], [4.586, 1.823, 7.949], [8.23, 2.605, 5.458], [9.04, 1.272, 3.141], [10.299, 5.597, 6.84], [8.209, 7.426, 6.789], [5.917, 6.793, 4.607], [4.119, 8.145, 2.892], [5.701, 3.021, 10.33], [4.908, 9.307, 5.574], [2.529, 6.65, 6.718], [10.575, 4.127, 9.989], [3.142, 7.481, 9.822], [6.437, 6.252, 9.607], [9.371, 9.714, 1.965], [8.056, 4.77, 3.699], [0.157, 8.242, 6.881], [2.317, 8.81, 4.606], [0.626, 0.841, 0.574], [5.812, 9.755, 8.346], [5.53, 1.524, 5.59], [7.485, 7.241, 2.093], [5.06, 5.394, 1.515], [10.734, 3.327, 2.019], [2.746, 6.01, 3.976], [8.373, 8.753, 10.468], [10.32, 2.347, 7.701], [2.726, 0.863, 5.941], [9.997, 6.397, 1.387], [2.856, 3.791, 6.337], [2.546, 9.527, 7.865], [3.616, 4.756, 9.287], [3.651, 0.796, 2.991], [3.465, 10.592, 0.151], [0.204, 3.441, 5.31], [1.841, 1.747, 8.903], [0.559, 8.869, 9.572], [8.897, 1.534, 10.337], [1.477, 8.397, 1.688], [7.307, 1.818, 8.024]], "Zn": [[5.292, 4.934, 10.415], [9.02, 6.521, 3.194], [9.442, 0.898, 1.276], [3.924, 5.198, 7.324], [9.361, 3.805, 6.587], [5.612, 7.036, 2.529], [4.259, 9.892, 3.746], [10.69, 2.181, 9.685], [6.308, 4.895, 4.928], [1.507, 7.497, 3.382]]}}, "run_times": ["r²SCAN response to a field in our DFT code, 4 runs (100 atoms): 26 to 29 s each on one H100."]}